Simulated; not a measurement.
{"formula": "MnInO3", "space_group": "P6_3/mmc", "property": "vacancy", "of": {"defect": "Mn vacancy", "charge": 0}, "method": {"name": "r²SCAN+U (U = 1.7 eV on Mn) supercell, relaxed in a fixed cell", "program": "dft", "known_error": ""}, "notes": ["It is in an antiferromagnetic supercell of 120 atoms that repeats every 11.7 Å.", "With a U, the energy of elemental Mn has a shift that is fitted to measured formation enthalpies.", "In the compound the chemical potential of Mn is at most its element's, and wherever it is lower, the vacancy costs less by as much.", "Only the neutral defect was calculated, though in a crystal with a gap a charged one may cost less.", "The remaining notes are on the crystal's structure and ground state.", "Another structure of this formula, one from the Materials Project in space group P6_3cm, lies 6 meV per atom below the crystal.", "A real form can lie above another if it is made at high pressure or temperature. DFT can also misrank two forms, as r²SCAN puts rutile above anatase, and hcp Co above bcc.", "In our tests on oxides, the gap in r²SCAN with a U missed measured ones by 0.5 eV on average, and was about as often too wide as too narrow.", "r²SCAN+U can choose the wrong magnetic order, or give one to a crystal that really has none."], "caution": "Some of these results are doubtful; see the notes after them.", "values": {"formation_energy_with_its_atom_put_in_its_element_eV": 6.6, "element_as": "Mn's fitted energy", "change_of_net_moment_muB": null}, "structure": {"cell": {"a": 3.403, "c": 11.599}, "sites": [["Mn", "2c", "1/3", "2/3", 0.25], ["In", "2a", 0, 0, 0], ["O", "2b", 0, 0, 0.25], ["O", "4f", "1/3", "2/3", 0.0852]], "relaxed_in": "r²SCAN+U (U = 1.7 eV on Mn)", "starting_structure": "a calculated one from the Materials Project"}, "ground_state": {"method": "r²SCAN+U", "program": "dft", "energy_above_hull_meV_per_atom": 7, "magnetic_order": "antiferromagnetic", "kind_of_order_is_decided_in_this_method": false}, "notes_on_the_results": {"notes": ["Another defect let the crystal relax to a form that is 6 meV per atom lower, so the crystal is unstable at 0 K, and these numbers are for the undistorted form.", "Relaxing moves the nearest atoms: 5 O by 0.01 to 0.50 Å outwards. The distances that shorten by 0.4 Å or more, to under 3.6 Å, are 3 Mn–O from 3.93 to 3.39 Å and 2 O–O from 3.42 to 2.88 Å.", "It has a net moment of 5.58 μB. This cell's electrons don't divide between the spins in whole numbers, as a lone defect's would, so its moment is unsure. The crystal's gap in r²SCAN+U is 0.75 eV, and the vacancy leaves 1.0 empty states in it, about 0.5 eV above the valence band, and 1.0 holes in the valence band or near it. Further empty levels lie down to about 0.1 eV under the conduction band. Electrons or holes crowd the band of so small a cell, and an estimate of that, 0.12 eV, has been taken off the energy. Even so, the vacancy's energy can lie 0.5 eV from a lone one's.", "If Mn's charge in the crystal is +3, as was assumed, its vacancy leaves three holes. A U can hold them on single atoms, so relaxations were started with them on chosen atoms, and with none chosen. In the lowest, they go partly to 2 Mn at 3.4 Å from the empty site. The moment within those atoms' spheres is 2.4 μB, against 3.3 in the crystal. Of the three starts, one ended in that state. The start on 3 Mn at 3.4 Å ended with them partly on 2 Mn at 3.4 Å, 0.04 eV higher, and with a net moment of 2.4 μB in the cell against the lowest's 5.5. The start on 2 Mn at 3.4 Å and 1 Mn at 5.9 Å ended with them partly on 2 Mn at 3.4 Å, 0.10 eV higher, and with a net moment of 2.6 μB in the cell against the lowest's 5.5. No start put a lone hole on a single anion. Other placements may be lower.", "A learned potential (PET-OMat) finds the crystal itself ready to distort, which may be its own error, so DFT started from the undistorted crystal. There was no general search for other minima, and one may be lower. Four further starting structures for DFT had a new bond between two of the vacancy's anions, or one anion moved into the empty site. Those gave no clearly lower form. Also relaxed: the same site from a starting structure with bonded anions, 0.82 eV higher (its largest move is O's 0.95 Å and its shortest new contact is O–O at 1.46 Å); the same site from a starting structure with bonded anions, 0.91 eV higher (its largest move is O's 1.03 Å and its shortest new contact is O–O at 1.46 Å).", "The remaining notes are on the crystal's structure and ground state.", "The magnetic order is undecided, since the states that were compared may fill their orbitals differently.", "In rougher runs, whose k-points may differ, another magnetic order lies only 1.0 meV per Mn below the one that is given, and has a gap in r²SCAN+U that is about 0.4 eV wider.", "In its magnetic order, a distortion strains the crystal by up to 0.6%, which is averaged out in the structure that is given."]}, "run_times": {"this_property": ["The learned potential PET-OMat, relaxations of a supercell with a vacancy (119 atoms, 1 defect position): 1.8 min on 16 vCPUs (AMD EPYC).", "r²SCAN+U relaxation in a fixed cell, 18 runs (2×2×2 k-mesh, spin-polarised): from 1.8 min (120 atoms, 6 steps) to 23 min (119 atoms, 38 steps) on 16 vCPUs, summing to 2.6 h.", "r²SCAN+U single point (20 atoms, 48 k-points, spin-polarised): 21 s on 4 vCPUs (AMD EPYC).", "r²SCAN+U single point, 2 runs (spin-polarised): 17 s (20 atoms, 192 k-points) and 3.0 min (119 atoms, 32 k-points) on 16 vCPUs (AMD EPYC).", "Together these used 43 vCPU-hours.", "Its runs, timed or not, include those on the perfect crystal, but not any shared ones behind its element's energy."]}}